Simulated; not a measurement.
{"formula": "La4CoSb2", "space_group": "I4/mmm", "property": "Mössbauer parameters", "of": {"nucleus": "121Sb"}, "method": {"name": "r²SCAN+rVV10", "program": "dft", "known_error": "In our tests its isomer shifts missed 16 measured ones by 0.5 mm/s on average, and its quadrupole couplings missed 83 measured ones of various elements, three of them Sb's, by 10% in the median."}, "notes": ["The parameters are for atoms at rest. Velocities are for the γ ray of 37.13 keV. The coupling is eQVzz, for the ground level's tabulated quadrupole moment Q of −543 mb (Stone, IAEA, INDC(NDS)-0833, 2021).", "The isomer shift is against InSb, from the density at the nucleus by a straight line that is fitted to the measured shifts of 16 sites. In our tests that line put InSb itself at +0.47 mm/s, and not at zero. How well it ranks similar crystals hasn't been tested.", "Spin–orbit coupling is left out, which can move the gradients at and beside Sb. In our tests it moved some heavy elements' by next to nothing, and Bi's in Bi₂Se₃ by over half.", "The remaining notes are on the crystal's structure and ground state.", "r²SCAN puts the magnetic metals Cr, Fe and Co too low in energy beside many of their compounds, so one that has been made can seem unstable, most of all where that element is among its competing phases."], "structure": {"cell": {"a": 4.936, "c": 17.649}, "sites": [["La", "4c", 0, 0.5, 0], ["La", "4e", 0, 0, 0.1717], ["Co", "2a", 0, 0, 0], ["Sb", "4e", 0, 0, 0.3583]], "relaxed_in": "r²SCAN+rVV10", "starting_structure": "a calculated one from the Alexandria database"}, "values": {"sites": {"Sb": {"isomer_shift_mm_per_s": 1.36, "quadrupole_coupling_mm_per_s": 1.2, "Vzz_1e21_V_per_m2": -2.74, "asymmetry": 0, "Vzz_axis": "along c (towards a neighbouring La)"}}}, "ground_state": {"method": "r²SCAN+rVV10", "program": "dft", "energy_above_hull_meV_per_atom": 47, "magnetic_order": "none"}, "notes_on_the_results": {"notes": ["By Löwdin's projections, Sb's valence shell holds 1.56 s and 3.92 p electrons, of which the p orbital along the axis of Vzz holds 1.30 electrons, and the two across it 1.31 each on average. These counts move charge from anions to cations, so they compare only between sites with like neighbours, and to about 0.03 electron. In our tests an imbalance of under 0.2 electron followed the gradient poorly. In a few test crystals an s electron was worth about −19 mm/s of shift, and a p electron +1."]}, "run_times": {"this_property": ["r²SCAN+rVV10 single point with electric field gradients, 2 runs (7 atoms): 19 s (1,944 k-points) and 19 s (972 k-points) on 16 vCPUs (AMD EPYC).", "r²SCAN+rVV10 single point (7 atoms, 392 k-points): 32 s on 4 vCPUs (AMD EPYC).", "Together these used 12 vCPU-minutes."]}}